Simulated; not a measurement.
{"formula": "Sr5Pd2In", "space_group": "I4/mcm", "property": "surface energy and work function", "of": {"face": "(0 0 1)", "terminations": ["In, with 2 Sr at 1.76 Å beneath it as cut", "2 Sr, with SrPd2 at 2.10 Å beneath it as cut"]}, "method": {"name": "r²SCAN on a slab", "program": "dft", "known_error": "In our r²SCAN tests, work functions were 0.2 eV too low on average and up to 0.7 (37 faces of 16 crystals), and five elements' mean surface energies within 21% of measurement; compounds' are untested."}, "notes": ["The surface stress is rough: in our test on one face of a metal, it went from 0.8 to 1.9 N/m with the mesh and the thickness.", "The cut breaks 14.3 Sr–In (3.57 to 3.86 Å) and 5.7 Sr–Sr (3.99 Å) bonds per nm², for the two new faces together.", "The slab's two sides differ, so its energy and stress are their means, and any pair of numbers is in the order of the terminations.", "The slab is bare and stoichiometric. A learned potential (PET-OMat) chose its cut and starting positions, from which r²SCAN relaxed it, with its middle held. A reconstruction may have been missed, and no other thickness was tried."], "values": {"mean_surface_energy_J_per_m2": 0.66, "work_function_eV": [3.96, 2.68], "mean_tensile_surface_stress_averaged_over_directions_N_per_m": -0.1, "outer_atoms_move_out_from_slab_middle_A": [{"In": -0.38}, {"Sr": -0.05}]}, "structure": {"cell": {"a": 8.375, "c": 15.43}, "sites": [["Sr", "4c", 0, 0, 0], ["Sr", "16l", 0.1702, 0.6702, 0.136], ["Pd", "8h", 0.3808, 0.8808, 0], ["In", "4a", 0, 0, 0.25]], "relaxed_in": "r²SCAN", "starting_structure": "a calculated one from the Alexandria database", "slab": {"atoms": 32, "thickness_A": 15.4, "surface_cell": {"a": 8.37, "b": 8.37, "gamma": 90.0}}}, "ground_state": {"method": "r²SCAN", "program": "dft", "energy_above_hull_meV_per_atom": 0, "magnetic_order": "none"}, "notes_on_the_results": {"notes": ["Another cut of this face gives 0.61 J/m²."]}, "run_times": {"this_property": ["The learned potential PET-OMat, first guess at the structure, which DFT may not use (16 atoms): 10 s on 4 vCPUs (Intel Xeon).", "The learned potential PET-OMat, screening and relaxations of candidate slabs, 4 runs (at most 112 atoms): from 39 s (1 face) to 3.1 min (13 faces) on 16 vCPUs (Intel Xeon), summing to 5.5 min.", "r²SCAN relaxation in a fixed cell, 6 runs (cell with vacuum): from 70 s (32 atoms, 16 k-points, 5 steps) to 6.0 min (64 atoms, 12 k-points, 5 steps) on 16 vCPUs, summing to 13 min.", "r²SCAN single point, 10 runs: from 52 s (32 atoms, 49 k-points, cell with vacuum) to 3.8 min (64 atoms, 24 k-points, cell with vacuum) on 16 vCPUs (Intel Xeon), summing to 18 min.", "Together these used 9.8 vCPU-hours.", "These runs were for 6 cuts of its faces together."]}}